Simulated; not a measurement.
{"formula": "NiZnSn", "space_group": "F-43m", "property": "band gap", "method": {"name": "HSE06, without phonons or spin–orbit coupling", "program": "dft", "known_error": "In our tests HSE06 closed several narrow gaps, of up to 0.3 eV, and an optical one of 0.75 eV. A zero can also be false where the real crystal has a lower symmetry."}, "structure": {"cell": {"a": 5.88}, "sites": [["Ni", "4a", 0, 0, 0], ["Zn", "4c", 0.25, 0.25, 0.25], ["Sn", "4d", 0.75, 0.75, 0.75]], "relaxed_in": "r²SCAN", "starting_structure": "a calculated one from the Open Quantum Materials Database"}, "values": {"band_gap_eV": 0.0, "band_gap_with_spin_orbit_eV": null}, "ground_state": {"method": "r²SCAN", "program": "dft", "energy_above_hull_meV_per_atom": 36, "band_gap_eV": 0.0, "band_gap_with_spin_orbit_eV": 0.0, "magnetic_order": "none"}, "notes_on_the_results": {"notes": ["HSE06 with spin–orbit coupling wasn't run, since so plain a metal would have no gap with it either."]}, "run_times": {"this_property": ["HSE06 single point with band energies (3 atoms, 7×7×7 k-mesh, bands at 5 k-points): 13 s on 16 vCPUs (AMD EPYC)."]}}